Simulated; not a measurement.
{"formula": "Sr3Ca3As4P2", "space_group": "P-62m", "property": "refractive index and optical absorption", "method": {"name": "r²SCAN+rVV10 by independent particles, moved to HSE06's gap, without excitons, local fields, phonons or spin–orbit coupling", "program": "dft", "known_error": "In our tests on 54 crystals with direct gaps over 1.2 eV, it missed the refractive index measured below the gap by 3% on average, while Abbe numbers were about a quarter too high, and absorption near the edge was often only half the measured."}, "notes": ["Local fields, which are strong in a molecule or a molecular ion, would lower the index most along its bonds, and can halve the birefringence."], "caution": "Some of these results are doubtful; see the notes after them.", "structure": {"cell": {"a": 7.951, "c": 6.034}, "sites": [["Sr", "3f", 0.3527, 0, 0], ["Ca", "3g", 0.6948, 0, 0.5], ["As", "4h", "1/3", "2/3", 0.2945], ["P", "2e", 0, 0, 0.1931]], "relaxed_in": "r²SCAN+rVV10", "starting_structure": "a calculated one from the Open Quantum Materials Database"}, "values": {"refractive_index_at_long_wavelengths": 2.73, "electronic_permittivity": 7.43, "refractive_index_at_589_nm": 3.21, "refractive_index_at_589_nm_by_polarisation": {"across c": 2.82, "along c": 3.88}, "birefringence_at_long_wavelengths": 0.62, "birefringence_at_589_nm": 1.065, "abbe_number": null, "onset_of_direct_absorption_at_1_per_μm_eV": 1.95, "onset_above_band_gap_eV": 1.22, "onset_of_direct_absorption_at_10_per_μm_eV": 2.47, "direct_absorption_at_589_nm_per_μm": 2.2, "efficiency_of_an_ideal_solar_cell_0.5_μm_thick_by_direct_absorption_percent": 6.7}, "ground_state": {"method": "r²SCAN+rVV10", "program": "dft", "energy_above_hull_meV_per_atom": 18, "magnetic_order": "none"}, "notes_on_the_results": {"notes": ["Every transition is moved up by 0.42 eV, which makes the least direct gap 1.69 eV, as in HSE06. The band gap in HSE06 is 0.73 eV, and without phonons nothing is absorbed between the two.", "The transition across r²SCAN+rVV10's least direct gap, at A, is weak: its Kane energy 2|p|²/m is 0.17 eV, as a mean over polarisations (0.25 across c and 0.00 along c). That is summed over the 2 transitions within about 0.03 eV of the lowest. The first transition at that point whose mean Kane energy is 1 eV or more lies 1.17 eV higher.", "Some polarisation reaches 1 per μm at 1.94 eV, and at 2.03 eV all of them do, a spread of 0.09 eV. By axis, it is first reached at 2.03 eV across c and 1.94 eV along c.", "Up to 9 eV, the mean ε₂, smoothed, has a peak of 12 at 3.9 eV.", "Light of 589 nm lies above the direct gap, so the index there is the real part of a complex one, which we haven't tested and which can change fast with the wavelength. The mean index rises by 0.4546 from 656 to 486 nm, for an Abbe number of 4.9, which doesn't count, since the crystal absorbs at or near those wavelengths.", "Sunlight (AM1.5G) offers 58.7 mA/cm² above the band gap of 0.73 eV, of which a film 500 nm thick on a mirror, with no reflection at its front, absorbs 17.1 by direct transitions. With only the radiative loss of a perfect absorber with that gap, a film's efficiency would be 6.7%. With so indirect a gap a real film also absorbs with a phonon's help, as silicon does, and could be far more efficient.", "Spin–orbit coupling, which is left out, narrows the band gap by 0.06 eV, and may move the onsets by as much.", "The onsets share the error of HSE06's gap. In our tests on 27 semiconductors to which it gave under 1 eV, HSE06 missed the measured gap by 0.2 eV on average.", "The remaining notes are on the crystal's structure and ground state.", "In r²SCAN+rVV10, a gap as narrow as this crystal's is often half the real one, or less."]}, "run_times": {"this_property": ["HSE06 single point with band energies (12 atoms, 80 k-points, bands at 5 k-points): 78 s on 16 vCPUs (AMD EPYC).", "r²SCAN+rVV10 single point with independent-particle optics, 2 runs (12 atoms, 150 k-points): 43 s (1 k-point for the optics, 49 empty bands) and 11 min (90 empty bands) on 4 vCPUs (AMD EPYC).", "Together these used 66 vCPU-minutes."]}}